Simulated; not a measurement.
{"step": "CH3CH2CH2* → CH3CH2CH* + H*", "face": "Mo(321)", "about": "Part of a network of reactions for the thermal atomic layer deposition of Mo on itself. The slab was cut from the crystal at rev-vdW-DF2's lattice (a = 3.149 Å), and is 8.2 Å thick, with its lowest 45% of atoms held. It has narrow (110) terraces, between close-packed steps. In rev-vdW-DF2's tests of this slab with Cl, CO and an adatom, a finer k-mesh than the energies' moved an energy of adsorption by up to 0.02 eV (0.9%), a wider cell (where the site was the same) by 0.010 eV (0.5%), and more held layers by 0.007 eV (0.4%), where the percentages are of those energies' mean size.", "method": "Plane-wave PAW DFT in our DFT code. rev-vdW-DF2 made the structures and vibrations, from starts that learned potentials proposed, and r²SCAN+rVV10, optB88-vdW and RPBE are single points on those structures. optB88-vdW is close kin to rev-vdW-DF2, so their agreement shows little, and RPBE has no dispersion, so it binds large fragments too weakly. A star marks what is adsorbed. Each fragment is alone in its cell on a clean face, where a film that grows is crowded and rough. Energies are electronic, with no zero-point energy unless they say so. The slab is Mo66, with its lowest 30 atoms held, in a cell of 1.11 nm² by 25 Å, with a dipole correction. Its k-mesh is 2×2 shifted for structures and 3×3 for energies, which are extrapolated from a Gaussian smearing of 0.2 eV. Each energy had a search for lower electronic states. rev-vdW-DF2's also tested for a magnet, and the other methods have spin only where it found one. Wavenumbers are with the slab held still, so by the reduced mass the stretch of a bond to one of its atoms is too low, by up to about half where that atom is much the lighter. Reactants and products are each at their lowest found, and apart, from runs that aren't among those timed here. Atoms count as bonded within 1.22 times the sum of their covalent radii plus 0.1 Å, and hollows of different stacking aren't told apart.", "search": "The learned potential PET-MAD began 18 scans and 40 guesses with the bonds half made, and refined the lowest, which it also tried at 24 other places. Another learned potential climbed from 32 copies of the lowest tops. DFT tried 3 of the lowest paths, and a lower one may exist. Moves between sites and conformers are taken to be faster than the step. One calculator jumped between all these structures, which is the likely cause of any warning on its trajectory's energy.", "known_errors": ["Against 15 barriers of small molecules on Ru, Rh, Ir and NiAl, derived from measurements (three are those of functionals that match molecular beams, one of them RPBE), the mean absolute error was 0.41 eV (46% of the mean size) in rev-vdW-DF2, 0.50 (55%) in r²SCAN+rVV10, 0.35 (39%) in optB88-vdW and 0.16 (18%) in RPBE. On average rev-vdW-DF2 put the 7 from the gas 0.56 eV (77%) too low, the 5 splittings on the surface 0.29 eV (31%) too low and the 3 recombinations 0.28 eV (22%) too high. In rev-vdW-DF2, 29 differences between them of over 0.2 eV (0.87 on average) were 58% off, and 86% had the right sign. So rev-vdW-DF2 missed our pass mark (0.2 eV and 25%, with differences under 50% off and 85% right in sign). RPBE met it. Trends between faces are barely tested. No measured case had a halogen, a precursor or a large ligand, or was on Mo or a silicide.", "A random 162 steps were searched again on PET-MAD alone, about three times as hard and from another seed. In rev-vdW-DF2 its top was over 0.1 eV lower (about 14% of a typical barrier) in 24, and that much higher in 11. Only 10 of the lower ones were converged saddles that lead to the products, and those were at most 0.5 eV lower.", "As a test of the program alone, VASP made r²SCAN+rVV10 single points on the same structures for 1099 steps of smaller fragments without spin. Its barriers differed from our DFT code's by a mean 0.004 eV (0.6% of their mean size), and by at most 0.03."], "outcome": "The top is a saddle that was converged on DFT's forces, with a negative curvature along its mode. DFT relaxations from its two sides gave the structures before and after it. Those could stop at 0.05 eV/Å, so either may be a shelf and no true minimum.", "top_above_the_reactants_eV": {"rev-vdW-DF2": 0.66, "r²SCAN+rVV10": 0.7, "optB88-vdW": 0.79, "RPBE": 0.87, "range": "0.21 eV, 28% of their mean size (0.13 eV without RPBE)"}, "reaction_energy_eV": {"rev-vdW-DF2": -0.11, "r²SCAN+rVV10": -0.17, "optB88-vdW": -0.04, "RPBE": 0.06, "range": "0.23 eV, of values near zero (0.13 eV without RPBE)", "signs": "differ, but only by RPBE's"}, "rates": {"about": "By transition-state theory, at kT/h over the highest in free energy of the top and the two sides, with no tunnelling, diffusion or count of equivalent paths. Where two fragments meet, a constant is per site, and is to be multiplied by both coverages. The adsorbate's atoms vibrate harmonically on a rigid slab, with imaginary modes and those under 50 cm⁻¹ raised to that, which understates the entropy of what is loosely bound.", "°C": [200, 300, 400], "forward": {"rev-vdW-DF2_zero_point_change_to_the_top_eV": -0.17, "rev-vdW-DF2_prefactor_over_the_top_at_300_°C_per_s": "2.4e+12", "log10_rate_constant_per_s": {"rev-vdW-DF2": [7.1, 8.0, 8.7], "r²SCAN+rVV10": [6.6, 7.7, 8.4], "optB88-vdW": [5.7, 6.9, 7.7], "RPBE": [4.9, 6.2, 7.2], "range": [2.2, 1.8, 1.5], "range_without_RPBE": [1.4, 1.1, 1.0]}}, "backward": {"rev-vdW-DF2_zero_point_change_to_the_top_eV": -0.01, "rev-vdW-DF2_prefactor_over_the_top_at_300_°C_per_s": "4.7e+12", "log10_rate_constant_per_s": {"rev-vdW-DF2": [4.6, 6.0, 7.0], "r²SCAN+rVV10": [3.5, 5.1, 6.2], "optB88-vdW": [3.9, 5.5, 6.6], "RPBE": [4.2, 5.7, 6.8], "range": [1.1, 0.9, 0.8], "range_without_RPBE": [1.1, 0.9, 0.8]}}}, "in_rev-vdW-DF2": {"apart": {"CH3CH2CH2*": "C to 2 Mo; C to 1 Mo; H to 1 Mo", "CH3CH2CH*": "C to 3 Mo; H to 1 Mo (×2); C to 1 Mo", "H*": "H to 2 Mo"}, "along_the_path": {"before": {"eV_against_the_top_on_the_structures_mesh": -0.56, "parting_C1–H2_Å": 1.1, "bonded": "C to 2 Mo; C to 1 Mo; H to 1 Mo"}, "top": {"eV_against_the_top_on_the_structures_mesh": 0.0, "parting_C1–H2_Å": 1.52, "bonded": "C to 3 Mo; H to 1 Mo (×3); C to 1 Mo"}, "after": {"eV_against_the_top_on_the_structures_mesh": -0.32, "parting_C1–H2_Å": 2.27, "bonded": "C to 3 Mo; H to 3 Mo; H to 1 Mo (×2); C to 1 Mo"}}, "at_the_top": {"bonds_to_the_slab_Å": {"C1–Mo(s)": [2.15, 2.33, 2.33], "H2–Mo(s)": [1.88], "H3–Mo(s)": [2.14], "C4–Mo(s)": [2.51], "H6–Mo(s)": [2.04]}, "own_bonds_Å": {"C1–C4": 1.51, "C4–H6": 1.18, "C4–C7": 1.53}, "bader_charge_e": -0.8, "bader_charges_e": {"C1": -0.61, "C4": -0.0, "C7": 0.03}, "work_function_eV": {"clean": 4.45, "with_it": 4.05}, "d_band_centre_of_the_bonded_atoms_when_clean_eV": -0.18, "largest_move_of_a_slab_atom_Å": 0.14, "wavenumbers_cm-1": "951i 71 98 181 206 263 301 441 537 612 738 867 912 1010 1033 1061 1148 1211 1269 1359 1423 1437 1442 1516 2156 2587 2911 2941 3010 3018", "structure_Å": "C1 0.00 0.00 0.91; H2 0.92 1.04 0.31; H3 0.84 -0.62 1.35; C4 -0.73 0.74 2.01; H5 -0.49 1.82 2.00; H6 -1.89 0.80 1.80; C7 -0.57 0.12 3.39; H8 0.48 0.20 3.72; H9 -0.85 -0.95 3.39; H10 -1.20 0.63 4.13; Mo(s) 0.17 0.56 -1.34; Mo(s) -1.97 -0.31 0.10; Mo(s) 0.15 -2.14 0.01"}}, "run_times": ["a search for a fragment's poses with the learned potential PET-MAD (76 atoms): 271 s on 16 vCPUs (AMD EPYC).", "a search for a step's saddles with the learned potential PET-MAD (76 atoms): 672 s on 16 vCPUs (AMD EPYC).", "rev-vdW-DF2 search for a saddle and its ends in our DFT code, with the learned potential PET-MAD choosing the steps (76 atoms): 917 s on 16 vCPUs (AMD EPYC).", "rev-vdW-DF2 relaxation of a slab in our DFT code (66 atoms): 29 s on 16 vCPUs (AMD EPYC).", "rev-vdW-DF2 single point on a slab in our DFT code, with a search for lower electronic states, 3 runs (66 to 76 atoms): 16 to 327 s each on 16 vCPUs (AMD EPYC).", "r²SCAN+rVV10 single point on a slab in our DFT code, with a search for lower electronic states, 2 runs (66 to 76 atoms): 117 to 165 s each on 16 vCPUs (AMD EPYC).", "optB88-vdW single point on a slab in our DFT code, with a search for lower electronic states, 2 runs (66 to 76 atoms): 36 to 67 s each on 16 vCPUs (AMD EPYC).", "RPBE single point on a slab in our DFT code, with a search for lower electronic states, 2 runs (66 to 76 atoms): 34 to 45 s each on 16 vCPUs (AMD EPYC).", "searches for saddles and their ends with a learned potential, and not DFT (76 atoms): 19 s on one shared H100.", "rev-vdW-DF2 force constants of an adsorbate by finite differences in our DFT code, 2 runs (76 atoms): 497 to 832 s each on 16 vCPUs (AMD EPYC)."]}